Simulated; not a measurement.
{"material": "amorphous Sr₀.₈Hf₀.₂O₁.₂ on GaN", "family": "amorphous insulators on GaN and silicon carbide", "design": {"channel": "GaN", "host": "Sr", "guest": "Hf", "share": 0.2, "nitrogen": 0}, "what": "one cell of amorphous Sr₀.₈Hf₀.₂O₁.₂", "formula": "Hf9Sr36O54", "method": "Quenched from the melt with the learned potential PET-MAD, which also gave the vibrations, and relaxed with its cell in r²SCAN (our DFT code). The gap with vibrations is from one snapshot, so its difference from the gap at rest is noisy. A gap is at Γ. It passes over one filled level for every 20 anions, and up to as many empty ones that are spread over fewer than ten atoms. The optical permittivity is from r²SCAN in VASP.", "check_against_measurements": {"summary": "Barriers for holes were compared with 18 photoemission values from three groups, mostly of simple oxides on GaN. A change of insulator within one group's values was 0.63 eV off, against 1.03 eV for predicting no change, but among the metal oxides alone it was hardly better than predicting no change. Barriers for electrons failed the same check (1.6 eV off, no better than no change), and oxynitrides, the interface's own dipole and the other properties are unchecked.", "properties": {"barrier for holes": {"bar": "missed, with an error in a change of 0.63 eV, where 0.5 was allowed and predicting no change gives 1.03", "least_change_taken_as_resolved": "0.65 eV"}}, "failed": {"barrier for electrons": "an error in a change of 1.63 eV, against a bar of 0.50 and 1.60 for predicting no change"}}, "known_limit": "Against 12 measured cases on GaN and SiC, ten of this method's conduction edges were within about 0.8 eV, as often high as low. MgO's was about 3 eV too low, and that of an oxide of Al and Ti 1.5 eV too high. So a change in the barrier for electrons between insulators was no better than predicting none.", "caveats": ["By our own rule, a cell is partly crystallised if its cations' strongest Bragg peak is over half a perfect crystal's. Glassy ones have 0.15 to 0.4 of it, and some lie between.", "The hybrid's gaps of these glasses can miss those of real films by about 2 eV either way. Silica's is 9.9 eV against a measured 8.9 (Afanas'ev and Stesmans, 2000), and MgO's barriers on GaN are 2.3 eV for holes and 0.1 for electrons, against a measured 1.2 and 2.8 (Supardan and colleagues, 2019)."], "quench_ps": 13.8, "partly_crystallised": false, "gap_ev": {"r2scan": 3.095, "hse06": 4.038, "dielectric_dependent_pbe0": 5.168, "dielectric_dependent_pbe0_with_vibrations": 4.938}, "cations": {"Hf": {"anions_around": 5.222, "median_bond_angstrom": 2.056}, "Sr": {"anions_around": 5.444, "median_bond_angstrom": 2.517}}, "largest_force_left_ev_angstrom": 0.05, "structure_from_learned_potential": {"lattice_angstrom": [[12.197, 0.0, 0.0], [0.0, 12.197, 0.0], [0.0, 0.0, 12.197]], "sites_fractional": [["Hf", 0.8042, 0.341, 0.5843], ["O", 0.1764, 0.3157, 0.6346], ["O", 0.2798, 0.9745, 0.8261], ["Sr", 0.0888, 0.6534, 0.7865], ["Sr", 0.1095, 0.7216, 0.4872], ["Sr", 0.7428, 0.4218, 0.2633], ["Sr", 0.0362, 0.1686, 0.5928], ["Sr", 0.7989, 0.5628, 0.7816], ["O", 0.1999, 0.2698, 0.8704], ["O", 0.895, 0.4964, 0.1617], ["O", 0.9995, 0.5835, 0.4064], ["Sr", 0.637, 0.1592, 0.3913], ["O", 0.8857, 0.2476, 0.7006], ["Sr", 0.1014, 0.1639, 0.0033], ["O", 0.2046, 0.4962, 0.7963], ["Sr", 0.366, 0.7976, 0.8118], ["Sr", 0.2867, 0.6008, 0.3001], ["O", 0.0218, 0.8199, 0.1083], ["Hf", 0.0743, 0.8826, 0.2469], ["Sr", 0.0212, 0.3669, 0.7922], ["O", 0.7716, 0.9317, 0.8199], ["O", 0.2724, 0.2529, 0.1273], ["Sr", 0.0541, 0.4294, 0.4957], ["O", 0.4161, 0.3977, 0.9042], ["Sr", 0.9051, 0.9435, 0.4616], ["Hf", 0.4172, 0.2557, 0.2264], ["Sr", 0.1731, 0.8898, 0.9887], ["O", 0.3321, 0.3937, 0.2868], ["Sr", 0.9471, 0.2035, 0.2986], ["Hf", 0.1756, 0.3543, 0.2136], ["Hf", 0.2843, 0.3562, 0.757], ["O", 0.2075, 0.9707, 0.1787], ["Sr", 0.5158, 0.5352, 0.8022], ["O", 0.9068, 0.4727, 0.6399], ["Hf", 0.3323, 0.6072, 0.5957], ["Hf", 0.8583, 0.8277, 0.7239], ["O", 0.0223, 0.0006, 0.9077], ["Sr", 0.3729, 0.1994, 0.9443], ["O", 0.9115, 0.9885, 0.6551], ["O", 0.9139, 0.2767, 0.4785], ["Sr", 0.0137, 0.6313, 0.225], ["O", 0.6606, 0.5978, 0.167], ["O", 0.172, 0.7669, 0.3057], ["O", 0.6199, 0.6267, 0.9412], ["O", 0.9369, 0.811, 0.3269], ["Sr", 0.6651, 0.1981, 0.0846], ["Sr", 0.8002, 0.6271, 0.0375], ["Sr", 0.3589, 0.0559, 0.6658], ["O", 0.6508, 0.1426, 0.8892], ["O", 0.4693, 0.8451, 0.9909], ["Sr", 0.5824, 0.5187, 0.5432], ["Sr", 0.7053, 0.0415, 0.634], ["Sr", 0.4092, 0.9454, 0.1568], ["O", 0.1691, 0.5102, 0.1682], ["O", 0.217, 0.7187, 0.9141], ["Sr", 0.2165, 0.0838, 0.3675], ["Sr", 0.838, 0.6258, 0.4993], ["O", 0.738, 0.442, 0.4627], ["O", 0.1419, 0.2838, 0.3605], ["O", 0.6746, 0.2278, 0.5778], ["O", 0.4712, 0.1347, 0.1204], ["O", 0.0304, 0.0252, 0.331], ["O", 0.4103, 0.1774, 0.3672], ["O", 0.7439, 0.3749, 0.0429], ["O", 0.9043, 0.7368, 0.8516], ["O", 0.7477, 0.7326, 0.6572], ["Sr", 0.1127, 0.9324, 0.7141], ["O", 0.9309, 0.4923, 0.9221], ["Sr", 0.8802, 0.8825, 0.9879], ["Hf", 0.5604, 0.7308, 0.0683], ["O", 0.185, 0.0373, 0.5588], ["Sr", 0.5914, 0.957, 0.8762], ["O", 0.3971, 0.2285, 0.7396], ["Sr", 0.7208, 0.8281, 0.2859], ["O", 0.466, 0.6729, 0.682], ["O", 0.5305, 0.807, 0.2211], ["O", 0.6668, 0.4435, 0.7026], ["Sr", 0.5554, 0.4637, 0.0567], ["O", 0.531, 0.9555, 0.6853], ["O", 0.7624, 0.2084, 0.2539], ["Sr", 0.5745, 0.7981, 0.5654], ["O", 0.9443, 0.2539, 0.9435], ["O", 0.709, 0.976, 0.4457], ["O", 0.7134, 0.8106, 0.0742], ["O", 0.234, 0.7277, 0.6524], ["Sr", 0.2715, 0.5469, 0.9914], ["O", 0.5555, 0.3366, 0.213], ["O", 0.6682, 0.6904, 0.4251], ["Hf", 0.9062, 0.3832, 0.0403], ["O", 0.0327, 0.3014, 0.1436], ["O", 0.4332, 0.6167, 0.1086], ["Sr", 0.5348, 0.6304, 0.3033], ["O", 0.9887, 0.776, 0.6316], ["O", 0.4206, 0.6406, 0.4628], ["Sr", 0.5863, 0.2707, 0.7557], ["O", 0.3926, 0.4526, 0.64], ["Sr", 0.3099, 0.3432, 0.4798], ["Sr", 0.8606, 0.1136, 0.8373], ["O", 0.2238, 0.5386, 0.4881]]}, "structure_after_r2scan": {"lattice_angstrom": [[12.345, 0.243, -0.053], [0.243, 12.002, -0.263], [-0.053, -0.263, 12.115]], "sites_fractional": [["Hf", 0.8103, 0.3293, 0.5586], ["O", 0.1654, 0.3377, 0.6265], ["O", 0.315, 0.0031, 0.9405], ["Sr", 0.0935, 0.6567, 0.7993], ["Sr", 0.0673, 0.7255, 0.4839], ["Sr", 0.7989, 0.4589, 0.2817], ["Sr", 0.0637, 0.1842, 0.5352], ["Sr", 0.7736, 0.5636, 0.7811], ["O", 0.2483, 0.2241, 0.829], ["O", 0.9263, 0.5014, 0.1371], ["O", 0.953, 0.5759, 0.3883], ["Sr", 0.6198, 0.1428, 0.3988], ["O", 0.9157, 0.2309, 0.6559], ["Sr", 0.1456, 0.1532, 0.9735], ["O", 0.1758, 0.4738, 0.8343], ["Sr", 0.3597, 0.8309, 0.8161], ["Sr", 0.2868, 0.6138, 0.3103], ["O", 0.0116, 0.8353, 0.1241], ["Hf", 0.0699, 0.8968, 0.2669], ["Sr", 0.011, 0.3707, 0.7715], ["O", 0.7741, 0.9546, 0.8331], ["O", 0.2944, 0.2639, 0.1217], ["Sr", 0.0508, 0.4409, 0.4852], ["O", 0.4096, 0.394, 0.8753], ["Sr", 0.864, 0.9937, 0.4419], ["Hf", 0.4295, 0.2621, 0.2315], ["Sr", 0.1596, 0.8829, 0.0024], ["O", 0.342, 0.4033, 0.2934], ["Sr", 0.9372, 0.191, 0.2594], ["Hf", 0.1884, 0.3555, 0.2158], ["Hf", 0.285, 0.3648, 0.7556], ["O", 0.2041, 0.9681, 0.1942], ["Sr", 0.4885, 0.5713, 0.8225], ["O", 0.8874, 0.4633, 0.6297], ["Hf", 0.3193, 0.6375, 0.5904], ["Hf", 0.8517, 0.8259, 0.7348], ["O", 0.0409, 0.9829, 0.8753], ["Sr", 0.405, 0.1936, 0.9586], ["O", 0.8953, 0.9624, 0.6431], ["O", 0.9059, 0.2902, 0.431], ["Sr", 0.0202, 0.6419, 0.2232], ["O", 0.6867, 0.5877, 0.167], ["O", 0.1621, 0.7719, 0.3189], ["O", 0.6496, 0.6079, 0.9381], ["O", 0.9413, 0.8334, 0.3524], ["Sr", 0.6709, 0.1649, 0.1124], ["Sr", 0.8253, 0.6331, 0.0298], ["Sr", 0.3385, 0.0882, 0.6928], ["O", 0.5992, 0.1708, 0.914], ["O", 0.4894, 0.8136, 0.9655], ["Sr", 0.5629, 0.5202, 0.5474], ["Sr", 0.6816, 0.0321, 0.6507], ["Sr", 0.3986, 0.9382, 0.1212], ["O", 0.1748, 0.5134, 0.1753], ["O", 0.2349, 0.7173, 0.9214], ["Sr", 0.2423, 0.0787, 0.3662], ["Sr", 0.8152, 0.6289, 0.5162], ["O", 0.7185, 0.4365, 0.4649], ["O", 0.1548, 0.2883, 0.3618], ["O", 0.6881, 0.2184, 0.5812], ["O", 0.4806, 0.1192, 0.1427], ["O", 0.0404, 0.046, 0.3552], ["O", 0.4171, 0.1884, 0.3725], ["O", 0.809, 0.303, 0.1166], ["O", 0.8977, 0.742, 0.8715], ["O", 0.7289, 0.7496, 0.6708], ["Sr", 0.0938, 0.9247, 0.6823], ["O", 0.8817, 0.4622, 0.9138], ["Sr", 0.8705, 0.9004, 0.0022], ["Hf", 0.5767, 0.7153, 0.0614], ["O", 0.1984, 0.0398, 0.5646], ["Sr", 0.5905, 0.9631, 0.8923], ["O", 0.3971, 0.2641, 0.6554], ["Sr", 0.6994, 0.834, 0.2891], ["O", 0.4472, 0.6997, 0.6811], ["O", 0.5217, 0.7879, 0.2095], ["O", 0.6237, 0.4665, 0.7181], ["Sr", 0.6083, 0.4419, 0.0453], ["O", 0.5072, 0.9685, 0.7118], ["O", 0.7701, 0.0838, 0.2708], ["Sr", 0.5574, 0.8071, 0.5582], ["O", 0.9811, 0.2459, 0.9196], ["O", 0.6642, 0.9609, 0.467], ["O", 0.7143, 0.814, 0.0755], ["O", 0.2129, 0.7537, 0.659], ["Sr", 0.2841, 0.5376, 0.0008], ["O", 0.5708, 0.3272, 0.2097], ["O", 0.6549, 0.6854, 0.4231], ["Hf", 0.9297, 0.3631, 0.0377], ["O", 0.0596, 0.2913, 0.1319], ["O", 0.4664, 0.5857, 0.0791], ["Sr", 0.539, 0.6032, 0.2899], ["O", 0.9705, 0.738, 0.6524], ["O", 0.4164, 0.644, 0.4583], ["Sr", 0.567, 0.2867, 0.7469], ["O", 0.3569, 0.4916, 0.6534], ["Sr", 0.3157, 0.3497, 0.4901], ["Sr", 0.8951, 0.1097, 0.8055], ["O", 0.2029, 0.5695, 0.4823]]}, "run_times": ["r²SCAN and HSE06 on the channel's crystal in our DFT code (4 atoms): 11 s on 16 vCPUs (Intel Xeon).", "melt, quench and vibrations of the glass with PET-MAD, 6 runs (99 atoms): 2,639 to 2,759 s each on 4 vCPUs (AMD EPYC).", "r²SCAN relaxation of the glass in our DFT code, 6 runs (99 atoms): 403 to 711 s each on 16 vCPUs (AMD EPYC).", "levels of the glass in our DFT code, once with HSE06 and twice with dielectric-dependent PBE0, 6 runs (99 atoms): 349 to 619 s each on 16 vCPUs (AMD EPYC).", "melt and quench of the insulator on the channel with PET-MAD, 10 runs (287 atoms): 746 to 2,207 s each on 16 vCPUs (AMD EPYC, Intel Xeon).", "r²SCAN relaxation of the stack in our DFT code, 10 runs (377 atoms): 591 to 1,157 s each on 16 vCPUs (AMD EPYC, Intel Xeon)."]}